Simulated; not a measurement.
{"formula": "Sr2AlSbS5", "space_group": "Cmc2_1", "property": "large polarons", "method": {"name": "r²SCAN, by Fröhlich's model and Feynman's solution of it, from the band masses, the Born charges and the vibrations at Γ", "program": "dft", "known_error": "In our tests on six simple semiconductors and halides, the electrons' coupling lay within 20% of the value that follows from measurements in five (listed by Devreese, arXiv:cond-mat/0004497) and was half of it in CuCl (whose measured phonon we took from memory), and holes, edges of d or f bands and compounds of Pb, Bi or Po weren't tested."}, "notes": ["The values leave out spin–orbit coupling.", "The remaining notes are on the crystal's structure and ground state.", "The gap in r²SCAN is typically 20 to 30% too narrow, by our tests."], "caution": "Some of these results are doubtful; see the notes after them.", "structure": {"cell": {"a": 3.947, "b": 17.549, "c": 12.576}, "sites": [["Sr", "4a", 0, 0.1116, 0], ["Sr", "4a", 0, 0.1286, 0.3516], ["Al", "4a", 0, 0.4531, 0.2649], ["Sb", "4a", 0, 0.2018, 0.6432], ["S", "4a", 0, 0.0147, 0.6783], ["S", "4a", 0, 0.2842, 0.9982], ["S", "4a", 0, 0.3272, 0.3044], ["S", "4a", 0, 0.3403, 0.6734], ["S", "4a", 0, 0.4911, 0.9226]], "relaxed_in": "r²SCAN", "starting_structure": "a calculated one from the Alexandria database"}, "values": {"electron_frohlich_coupling": null, "electron_polaron_binding_meV": null, "electron_polaron_mass_m_e": null, "hole_frohlich_coupling": null, "hole_polaron_binding_meV": null, "hole_polaron_mass_m_e": null, "mean_longitudinal_polar_phonon_meV": null}, "ground_state": {"method": "r²SCAN", "program": "dft", "energy_above_hull_meV_per_atom": 34, "magnetic_order": "none"}, "notes_on_the_results": {"notes": ["A vibration at Γ is imaginary, at 45i cm⁻¹, so the crystal would distort. That vibration's kinetic energy is 58% Sb and 38% S. The model can't be solved with that vibration. ε∞, which doesn't depend on the vibrations, is 6.06."]}, "run_times": {"this_property": ["r²SCAN DFPT Γ-point phonons, permittivity and Born charges with their ground state (18 atoms, 40 k-points, further k-points of its own for the field's response): 3.5 min on 16 vCPUs (Intel Xeon).", "r²SCAN single point with band energies, 2 runs (18 atoms, 24 k-points): 16 s (bands at 99 k-points) and 74 s (bands at 393 k-points) on 16 vCPUs.", "r²SCAN single point with band energies, 2 runs (18 atoms, 24 k-points, bands at 1 k-point): 13 to 17 s each on 4 vCPUs (Intel Xeon).", "Together these used 82 vCPU-minutes."]}}